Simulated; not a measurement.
{"material": "amorphous Zr₀.₇Sr₀.₃O₁.₇ on 4H-SiC", "family": "amorphous insulators on GaN and silicon carbide", "design": {"channel": "4H-SiC", "host": "Zr", "guest": "Sr", "share": 0.3, "nitrogen": 0}, "what": "one periodic stack of amorphous Zr₀.₇Sr₀.₃O₁.₇ and 4H-SiC(0001), with two interfaces", "formula": "Sr10Zr24C120H24O70Si120", "method": "Quenched from the melt with the learned potential PET-MAD, and partly relaxed in r²SCAN with the channel's inner planes held. The barriers use this stack's line-up, HSE06 edges for the channel, and dielectric-dependent PBE0 edges for the vibrating glass. The channel is two mirrored halves, whose backs are capped with hydrogen and face each other across a gap.", "check_against_measurements": {"summary": "Barriers for holes were compared with 18 photoemission values from three groups, mostly of simple oxides on GaN. A change of insulator within one group's values was 0.63 eV off, against 1.03 eV for predicting no change, but among the metal oxides alone it was hardly better than predicting no change. Barriers for electrons failed the same check (1.6 eV off, no better than no change), and oxynitrides, the interface's own dipole and the other properties are unchecked.", "properties": {"barrier for holes": {"bar": "missed, with an error in a change of 0.63 eV, where 0.5 was allowed and predicting no change gives 1.03", "least_change_taken_as_resolved": "0.65 eV"}}, "failed": {"barrier for electrons": "an error in a change of 1.63 eV, against a bar of 0.50 and 1.60 for predicting no change"}}, "known_limit": "Against 12 measured cases on GaN and SiC, ten of this method's conduction edges were within about 0.8 eV, as often high as low. MgO's was about 3 eV too low, and that of an oxide of Al and Ti 1.5 eV too high. So a change in the barrier for electrons between insulators was no better than predicting none.", "caveats": ["By our own rule, a cell is partly crystallised if its cations' strongest Bragg peak is over half a perfect crystal's. Glassy ones have 0.15 to 0.4 of it, and some lie between.", "The hybrid's gaps of these glasses can miss those of real films by about 2 eV either way. Silica's is 9.9 eV against a measured 8.9 (Afanas'ev and Stesmans, 2000), and MgO's barriers on GaN are 2.3 eV for holes and 0.1 for electrons, against a measured 1.2 and 2.8 (Supardan and colleagues, 2019)."], "quench_ps": 13.8, "partly_crystallised": false, "strongest_bragg_peak_of_the_cations": 0.292, "barriers_ev": {"electrons": 0.682, "holes": 1.993}, "r2scan_gap_at_one_k_point_ev": 1.95, "largest_force_left_ev_angstrom": 0.038, "structure_from_learned_potential": {"lattice_angstrom": [[9.228, 5.328, 0.0], [-9.228, 5.328, 0.0], [0.0, 0.0, 44.559]], "sites_fractional": [["Si", 0.0028, 0.504, 0.6149], ["Si", 0.1682, 0.8378, 0.6164], ["Si", 0.001, 0.0045, 0.6142], ["Si", 0.1677, 0.3403, 0.613], ["Si", 0.3361, 0.6714, 0.6148], ["Si", 0.3284, 0.1682, 0.6149], ["Si", 0.5016, 0.5017, 0.6151], ["Si", 0.6664, 0.8365, 0.615], ["Si", 0.5042, 0.0026, 0.616], ["Si", 0.6666, 0.3349, 0.6146], ["Si", 0.8328, 0.6767, 0.6153], ["Si", 0.8359, 0.1714, 0.6145], ["C", 0.1688, 0.6713, 0.6014], ["C", 0.3353, 0.0033, 0.6023], ["C", 0.1655, 0.1711, 0.6003], ["C", 0.3359, 0.5047, 0.6008], ["C", 0.501, 0.8363, 0.6009], ["C", 0.499, 0.3334, 0.601], ["C", 0.6654, 0.67, 0.6007], ["C", 0.8333, 0.0022, 0.601], ["C", 0.668, 0.1697, 0.6008], ["C", 0.834, 0.5056, 0.6024], ["C", 0.0027, 0.8382, 0.6011], ["C", 0.0005, 0.3376, 0.6], ["Si", 0.1671, 0.6677, 0.5587], ["Si", 0.3338, 0.0005, 0.5592], ["Si", 0.1664, 0.1672, 0.5581], ["Si", 0.3341, 0.5011, 0.5584], ["Si", 0.5001, 0.8338, 0.5585], ["Si", 0.4997, 0.333, 0.5586], ["Si", 0.6663, 0.6672, 0.5585], ["Si", 0.833, 0.0001, 0.5585], ["Si", 0.6665, 0.167, 0.5585], ["Si", 0.8334, 0.501, 0.559], ["Si", 0.0006, 0.834, 0.5586], ["Si", 0.9998, 0.3339, 0.5581], ["C", 0.1667, 0.5, 0.5445], ["C", 0.3333, 0.8333, 0.5445], ["C", 0.1667, 1.0, 0.5445], ["C", 0.3333, 0.3333, 0.5445], ["C", 0.5, 0.6667, 0.5445], ["C", 0.5, 0.1667, 0.5445], ["C", 0.6667, 0.5, 0.5445], ["C", 0.8333, 0.8333, 0.5445], ["C", 0.6667, 1.0, 0.5445], ["C", 0.8333, 0.3333, 0.5445], ["C", 0.0, 0.6667, 0.5445], ["C", 0.0, 0.1667, 0.5445], ["Si", 0.1667, 0.5, 0.502], ["Si", 0.3333, 0.8333, 0.502], ["Si", 0.1667, 1.0, 0.502], ["Si", 0.3333, 0.3333, 0.502], ["Si", 0.5, 0.6667, 0.502], ["Si", 0.5, 0.1667, 0.502], ["Si", 0.6667, 0.5, 0.502], ["Si", 0.8333, 0.8333, 0.502], ["Si", 0.6667, 1.0, 0.502], ["Si", 0.8333, 0.3333, 0.502], ["Si", 0.0, 0.6667, 0.502], ["Si", 0.0, 0.1667, 0.502], ["C", 0.1667, 0.6667, 0.4878], ["C", 0.3333, 0.0, 0.4878], ["C", 0.1667, 0.1667, 0.4878], ["C", 0.3333, 0.5, 0.4878], ["C", 0.5, 0.8333, 0.4878], ["C", 0.5, 0.3333, 0.4878], ["C", 0.6667, 0.6667, 0.4878], ["C", 0.8333, 0.0, 0.4878], ["C", 0.6667, 0.1667, 0.4878], ["C", 0.8333, 0.5, 0.4878], ["C", 0.0, 0.8333, 0.4878], ["C", 0.0, 0.3333, 0.4878], ["Si", 0.1667, 0.6667, 0.4455], ["Si", 0.3333, 0.0, 0.4455], ["Si", 0.1667, 0.1667, 0.4455], ["Si", 0.3333, 0.5, 0.4455], ["Si", 0.5, 0.8333, 0.4455], ["Si", 0.5, 0.3333, 0.4455], ["Si", 0.6667, 0.6667, 0.4455], ["Si", 0.8333, 0.0, 0.4455], ["Si", 0.6667, 0.1667, 0.4455], ["Si", 0.8333, 0.5, 0.4455], ["Si", 0.0, 0.8333, 0.4455], ["Si", 0.0, 0.3333, 0.4455], ["C", 1.0, 0.5, 0.4315], ["C", 0.1667, 0.8333, 0.4315], ["C", 0.0, 0.0, 0.4315], ["C", 0.1667, 0.3333, 0.4315], ["C", 0.3333, 0.6667, 0.4315], ["C", 0.3333, 0.1667, 0.4315], ["C", 0.5, 0.5, 0.4315], ["C", 0.6667, 0.8333, 0.4315], ["C", 0.5, 1.0, 0.4315], ["C", 0.6667, 0.3333, 0.4315], ["C", 0.8333, 0.6667, 0.4315], ["C", 0.8333, 0.1667, 0.4315], ["Si", 1.0, 0.5, 0.389], ["Si", 0.1667, 0.8333, 0.389], ["Si", 0.0, 0.0, 0.389], ["Si", 0.1667, 0.3333, 0.389], ["Si", 0.3333, 0.6667, 0.389], ["Si", 0.3333, 0.1667, 0.389], ["Si", 0.5, 0.5, 0.389], ["Si", 0.6667, 0.8333, 0.389], ["Si", 0.5, 1.0, 0.389], ["Si", 0.6667, 0.3333, 0.389], ["Si", 0.8333, 0.6667, 0.389], ["Si", 0.8333, 0.1667, 0.389], ["C", 0.1667, 0.6667, 0.3748], ["C", 0.3333, 0.0, 0.3748], ["C", 0.1667, 0.1667, 0.3748], ["C", 0.3333, 0.5, 0.3748], ["C", 0.5, 0.8333, 0.3748], ["C", 0.5, 0.3333, 0.3748], ["C", 0.6667, 0.6667, 0.3748], ["C", 0.8333, 0.0, 0.3748], ["C", 0.6667, 0.1667, 0.3748], ["C", 0.8333, 0.5, 0.3748], ["C", 0.0, 0.8333, 0.3748], ["C", 0.0, 0.3333, 0.3748], ["H", 0.1667, 0.6667, 0.3508], ["H", 0.3333, 0.0, 0.3508], ["H", 0.1667, 0.1667, 0.3508], ["H", 0.3333, 0.5, 0.3508], ["H", 0.5, 0.8333, 0.3508], ["H", 0.5, 0.3333, 0.3508], ["H", 0.6667, 0.6667, 0.3508], ["H", 0.8333, 0.0, 0.3508], ["H", 0.6667, 0.1667, 0.3508], ["H", 0.8333, 0.5, 0.3508], ["H", 0.0, 0.8333, 0.3508], ["H", 0.0, 0.3333, 0.3508], ["Si", 0.0017, 0.5009, 1.0], ["Si", 0.1629, 0.8347, 0.9997], ["Si", 0.995, 0.9964, 0.9963], ["Si", 0.166, 0.3333, 0.9978], ["Si", 0.3325, 0.6721, 0.9986], ["Si", 0.3303, 0.1654, 0.9975], ["Si", 0.5009, 0.5038, 0.9986], ["Si", 0.6643, 0.8338, 0.9983], ["Si", 0.4988, 0.0081, 0.9986], ["Si", 0.6692, 0.335, 0.0111], ["Si", 0.8283, 0.6622, 0.9982], ["Si", 0.8339, 0.1669, 0.9998], ["C", 0.1655, 0.6678, 0.0137], ["C", 0.3307, 0.0018, 0.0135], ["C", 0.1645, 0.1663, 0.012], ["C", 0.3325, 0.5018, 0.0124], ["C", 0.4985, 0.838, 0.0128], ["C", 0.4997, 0.3346, 0.0131], ["C", 0.6648, 0.6667, 0.0136], ["C", 0.832, 0.0003, 0.013], ["C", 0.6684, 0.1669, 0.0152], ["C", 0.8371, 0.5019, 0.015], ["C", 0.995, 0.8316, 0.013], ["C", 0.001, 0.3342, 0.0134], ["Si", 0.167, 0.667, 0.0563], ["Si", 0.3321, 0.9998, 0.0559], ["Si", 0.1655, 0.1658, 0.0552], ["Si", 0.3332, 0.5007, 0.0556], ["Si", 0.4993, 0.8339, 0.0556], ["Si", 0.4986, 0.3336, 0.0571], ["Si", 0.6664, 0.6674, 0.0559], ["Si", 0.8337, 0.9998, 0.0557], ["Si", 0.667, 0.1652, 0.0578], ["Si", 0.8354, 0.5018, 0.0577], ["Si", 0.9988, 0.8338, 0.0556], ["Si", 0.001, 0.3333, 0.0562], ["C", 0.1667, 0.5, 0.0705], ["C", 0.3333, 0.8333, 0.0705], ["C", 0.1667, 1.0, 0.0705], ["C", 0.3333, 0.3333, 0.0705], ["C", 0.5, 0.6667, 0.0705], ["C", 0.5, 0.1667, 0.0705], ["C", 0.6667, 0.5, 0.0705], ["C", 0.8333, 0.8333, 0.0705], ["C", 0.6667, 1.0, 0.0705], ["C", 0.8333, 0.3333, 0.0705], ["C", 0.0, 0.6667, 0.0705], ["C", 0.0, 0.1667, 0.0705], ["Si", 0.1667, 0.5, 0.113], ["Si", 0.3333, 0.8333, 0.113], ["Si", 0.1667, 1.0, 0.113], ["Si", 0.3333, 0.3333, 0.113], ["Si", 0.5, 0.6667, 0.113], ["Si", 0.5, 0.1667, 0.113], ["Si", 0.6667, 0.5, 0.113], ["Si", 0.8333, 0.8333, 0.113], ["Si", 0.6667, 1.0, 0.113], ["Si", 0.8333, 0.3333, 0.113], ["Si", 0.0, 0.6667, 0.113], ["Si", 0.0, 0.1667, 0.113], ["C", 0.1667, 0.6667, 0.1272], ["C", 0.3333, 0.0, 0.1272], ["C", 0.1667, 0.1667, 0.1272], ["C", 0.3333, 0.5, 0.1272], ["C", 0.5, 0.8333, 0.1272], ["C", 0.5, 0.3333, 0.1272], ["C", 0.6667, 0.6667, 0.1272], ["C", 0.8333, 0.0, 0.1272], ["C", 0.6667, 0.1667, 0.1272], ["C", 0.8333, 0.5, 0.1272], ["C", 0.0, 0.8333, 0.1272], ["C", 0.0, 0.3333, 0.1272], ["Si", 0.1667, 0.6667, 0.1695], ["Si", 0.3333, 0.0, 0.1695], ["Si", 0.1667, 0.1667, 0.1695], ["Si", 0.3333, 0.5, 0.1695], ["Si", 0.5, 0.8333, 0.1695], ["Si", 0.5, 0.3333, 0.1695], ["Si", 0.6667, 0.6667, 0.1695], ["Si", 0.8333, 0.0, 0.1695], ["Si", 0.6667, 0.1667, 0.1695], ["Si", 0.8333, 0.5, 0.1695], ["Si", 0.0, 0.8333, 0.1695], ["Si", 0.0, 0.3333, 0.1695], ["C", 1.0, 0.5, 0.1835], ["C", 0.1667, 0.8333, 0.1835], ["C", 0.0, 0.0, 0.1835], ["C", 0.1667, 0.3333, 0.1835], ["C", 0.3333, 0.6667, 0.1835], ["C", 0.3333, 0.1667, 0.1835], ["C", 0.5, 0.5, 0.1835], ["C", 0.6667, 0.8333, 0.1835], ["C", 0.5, 1.0, 0.1835], ["C", 0.6667, 0.3333, 0.1835], ["C", 0.8333, 0.6667, 0.1835], ["C", 0.8333, 0.1667, 0.1835], ["Si", 1.0, 0.5, 0.226], ["Si", 0.1667, 0.8333, 0.226], ["Si", 0.0, 0.0, 0.226], ["Si", 0.1667, 0.3333, 0.226], ["Si", 0.3333, 0.6667, 0.226], ["Si", 0.3333, 0.1667, 0.226], ["Si", 0.5, 0.5, 0.226], ["Si", 0.6667, 0.8333, 0.226], ["Si", 0.5, 1.0, 0.226], ["Si", 0.6667, 0.3333, 0.226], ["Si", 0.8333, 0.6667, 0.226], ["Si", 0.8333, 0.1667, 0.226], ["C", 0.1667, 0.6667, 0.2402], ["C", 0.3333, 0.0, 0.2402], ["C", 0.1667, 0.1667, 0.2402], ["C", 0.3333, 0.5, 0.2402], ["C", 0.5, 0.8333, 0.2402], ["C", 0.5, 0.3333, 0.2402], ["C", 0.6667, 0.6667, 0.2402], ["C", 0.8333, 0.0, 0.2402], ["C", 0.6667, 0.1667, 0.2402], ["C", 0.8333, 0.5, 0.2402], ["C", 0.0, 0.8333, 0.2402], ["C", 0.0, 0.3333, 0.2402], ["H", 0.1667, 0.6667, 0.2642], ["H", 0.3333, 0.0, 0.2642], ["H", 0.1667, 0.1667, 0.2642], ["H", 0.3333, 0.5, 0.2642], ["H", 0.5, 0.8333, 0.2642], ["H", 0.5, 0.3333, 0.2642], ["H", 0.6667, 0.6667, 0.2642], ["H", 0.8333, 0.0, 0.2642], ["H", 0.6667, 0.1667, 0.2642], ["H", 0.8333, 0.5, 0.2642], ["H", 0.0, 0.8333, 0.2642], ["H", 0.0, 0.3333, 0.2642], ["Zr", 0.1182, 0.1951, 0.6815], ["O", 0.2421, 0.9829, 0.7351], ["Zr", 0.1193, 0.7819, 0.8268], ["O", 0.1277, 0.6263, 0.8014], ["O", 0.7698, 0.9534, 0.8878], ["Sr", 0.5759, 0.1325, 0.8132], ["Sr", 0.2451, 0.6592, 0.7558], ["O", 0.791, 0.3219, 0.8464], ["O", 0.8306, 0.702, 0.6513], ["O", 0.7323, 0.1532, 0.7602], ["Zr", 0.4738, 0.019, 0.7381], ["Zr", 0.3361, 0.9842, 0.8748], ["O", 0.6329, 0.9988, 0.7087], ["O", 0.8349, 0.1817, 0.963], ["Sr", 0.7947, 0.7777, 0.9269], ["Sr", 0.8545, 0.5445, 0.6857], ["O", 0.0165, 0.5061, 0.6514], ["O", 0.4986, 0.677, 0.9053], ["O", 0.5116, 0.1674, 0.7001], ["O", 0.3113, 0.2988, 0.7032], ["O", 0.4978, 0.1905, 0.7636], ["Zr", 0.9599, 0.4388, 0.8158], ["Sr", 0.5778, 0.7709, 0.8531], ["Zr", 0.6764, 0.3569, 0.7494], ["O", 0.0758, 0.3376, 0.7062], ["O", 0.5239, 0.9989, 0.6524], ["Sr", 0.9516, 0.9859, 0.8348], ["O", 0.8254, 0.3321, 0.9072], ["O", 0.3354, 0.4694, 0.8413], ["O", 0.1602, 0.338, 0.96], ["Zr", 0.4694, 0.3894, 0.8668], ["O", 0.0983, 0.6304, 0.7067], ["Zr", 0.7737, 0.1315, 0.8721], ["Sr", 0.593, 0.3023, 0.9426], ["O", 0.6542, 0.5898, 0.8561], ["O", 0.3636, 0.5915, 0.7089], ["O", 0.8122, 0.627, 0.9632], ["O", 0.6037, 0.4978, 0.7671], ["O", 0.6667, 0.8385, 0.6524], ["Zr", 0.8376, 0.8587, 0.684], ["O", 0.937, 0.0605, 0.7043], ["O", 0.7996, 0.4326, 0.7858], ["O", 0.3089, 0.3889, 0.8985], ["Zr", 0.4801, 0.3218, 0.6788], ["O", 0.3072, 0.1715, 0.6516], ["O", 0.6588, 0.8276, 0.9624], ["O", 0.3412, 0.671, 0.6523], ["O", 0.5268, 0.3502, 0.8263], ["O", 0.0735, 0.881, 0.7945], ["Zr", 0.4314, 0.4644, 0.7402], ["O", 0.6591, 0.767, 0.71], ["O", 0.1703, 0.8424, 0.6532], ["O", 0.052, 0.3706, 0.7739], ["O", 0.8044, 0.3237, 0.714], ["Zr", 0.2287, 0.3672, 0.8009], ["O", 0.0065, 0.2391, 0.8935], ["Zr", 0.1501, 0.0614, 0.7693], ["O", 0.8383, 0.1788, 0.6509], ["Zr", 0.8274, 0.4915, 0.8776], ["O", 0.0007, 0.5002, 0.9625], ["O", 0.9654, 0.7994, 0.7046], ["O", 0.504, 0.4885, 0.6513], ["O", 0.5597, 0.0541, 0.8794], ["O", 0.9547, 0.6542, 0.9056], ["O", 0.1828, 0.1632, 0.8095], ["Zr", 0.9752, 0.328, 0.9342], ["Zr", 0.5075, 0.795, 0.6873], ["O", 0.2898, 0.8353, 0.9064], ["O", 0.3407, 0.9113, 0.8331], ["O", 0.6616, 0.3274, 0.6522], ["O", 0.9884, 0.9888, 0.96], ["Zr", 0.6876, 0.166, 0.6809], ["O", 0.1158, 0.9025, 0.8615], ["O", 0.7274, 0.7559, 0.8075], ["O", 0.3262, 0.6744, 0.9612], ["O", 0.7424, 0.0417, 0.8318], ["O", 0.0027, 0.014, 0.6513], ["O", 0.4926, 0.4941, 0.9616], ["O", 0.0669, 0.5412, 0.8584], ["Zr", 0.6977, 0.5571, 0.8123], ["O", 0.1576, 0.8273, 0.9632], ["O", 0.1661, 0.3527, 0.6503], ["O", 0.0542, 0.3163, 0.831], ["Sr", 0.1721, 0.1405, 0.9245], ["O", 0.3608, 0.8453, 0.7071], ["Zr", 0.16, 0.4236, 0.8713], ["Zr", 0.3667, 0.5367, 0.9333], ["Sr", 0.6864, 0.8731, 0.7668], ["O", 0.9626, 0.0618, 0.7632], ["O", 0.3768, 0.5499, 0.7743], ["Zr", 0.1238, 0.6881, 0.9308], ["O", 0.4631, 0.887, 0.7686], ["O", 0.3585, 0.176, 0.8829], ["O", 0.3437, 0.1807, 0.9616], ["O", 0.272, 0.2852, 0.7597], ["O", 0.5181, 0.0494, 0.9636], ["O", 0.6293, 0.4136, 0.8958], ["O", 0.8945, 0.6049, 0.8328], ["Sr", 0.5422, 0.9065, 0.9275], ["Zr", 0.9275, 0.2198, 0.7438], ["O", 0.6081, 0.4497, 0.7128], ["Zr", 0.1716, 0.8446, 0.6982], ["Zr", 0.1729, 0.5209, 0.6822], ["O", 0.1599, 0.5174, 0.9143]]}, "structure_after_r2scan": {"lattice_angstrom": [[9.228, 5.328, 0.0], [-9.228, 5.328, 0.0], [0.0, 0.0, 44.559]], "sites_fractional": [["Si", 0.0028, 0.5006, 0.6152], ["Si", 0.168, 0.8342, 0.6165], ["Si", 0.0002, 0.0008, 0.6142], ["Si", 0.1672, 0.3366, 0.6133], ["Si", 0.3356, 0.6672, 0.615], ["Si", 0.3278, 0.1643, 0.6151], ["Si", 0.5015, 0.4979, 0.6158], ["Si", 0.6663, 0.833, 0.615], ["Si", 0.5032, 0.9993, 0.616], ["Si", 0.6666, 0.3313, 0.6149], ["Si", 0.8329, 0.6724, 0.6155], ["Si", 0.8358, 0.1681, 0.6147], ["C", 0.1686, 0.6681, 0.6016], ["C", 0.3347, 0.0002, 0.6023], ["C", 0.1652, 0.168, 0.6005], ["C", 0.336, 0.5012, 0.6011], ["C", 0.5004, 0.833, 0.6011], ["C", 0.499, 0.3304, 0.6013], ["C", 0.6653, 0.6665, 0.601], ["C", 0.833, 0.9995, 0.601], ["C", 0.668, 0.1668, 0.6009], ["C", 0.834, 0.5022, 0.6027], ["C", 0.0023, 0.8349, 0.6013], ["C", 0.0005, 0.3346, 0.6002], ["Si", 0.1671, 0.6671, 0.5589], ["Si", 0.3337, 1.0, 0.5592], ["Si", 0.1663, 0.1668, 0.5582], ["Si", 0.3342, 0.5005, 0.5586], ["Si", 0.4999, 0.8331, 0.5587], ["Si", 0.4997, 0.3324, 0.5588], ["Si", 0.6661, 0.6665, 0.5587], ["Si", 0.833, 0.9996, 0.5585], ["Si", 0.6666, 0.1665, 0.5586], ["Si", 0.8334, 0.5004, 0.5592], ["Si", 0.0005, 0.8335, 0.5588], ["Si", 0.9998, 0.3335, 0.5582], ["C", 0.1667, 0.5, 0.5445], ["C", 0.3333, 0.8333, 0.5445], ["C", 0.1667, 1.0, 0.5445], ["C", 0.3333, 0.3333, 0.5445], ["C", 0.5, 0.6667, 0.5445], ["C", 0.5, 0.1667, 0.5445], ["C", 0.6667, 0.5, 0.5445], ["C", 0.8333, 0.8333, 0.5445], ["C", 0.6667, 1.0, 0.5445], ["C", 0.8333, 0.3333, 0.5445], ["C", 0.0, 0.6667, 0.5445], ["C", 0.0, 0.1667, 0.5445], ["Si", 0.1667, 0.5, 0.502], ["Si", 0.3333, 0.8333, 0.502], ["Si", 0.1667, 1.0, 0.502], ["Si", 0.3333, 0.3333, 0.502], ["Si", 0.5, 0.6667, 0.502], ["Si", 0.5, 0.1667, 0.502], ["Si", 0.6667, 0.5, 0.502], ["Si", 0.8333, 0.8333, 0.502], ["Si", 0.6667, 1.0, 0.502], ["Si", 0.8333, 0.3333, 0.502], ["Si", 0.0, 0.6667, 0.502], ["Si", 0.0, 0.1667, 0.502], ["C", 0.1667, 0.6667, 0.4878], ["C", 0.3333, 0.0, 0.4878], ["C", 0.1667, 0.1667, 0.4878], ["C", 0.3333, 0.5, 0.4878], ["C", 0.5, 0.8333, 0.4878], ["C", 0.5, 0.3333, 0.4878], ["C", 0.6667, 0.6667, 0.4878], ["C", 0.8333, 0.0, 0.4878], ["C", 0.6667, 0.1667, 0.4878], ["C", 0.8333, 0.5, 0.4878], ["C", 0.0, 0.8333, 0.4878], ["C", 0.0, 0.3333, 0.4878], ["Si", 0.1667, 0.6667, 0.4455], ["Si", 0.3333, 0.0, 0.4455], ["Si", 0.1667, 0.1667, 0.4455], ["Si", 0.3333, 0.5, 0.4455], ["Si", 0.5, 0.8333, 0.4455], ["Si", 0.5, 0.3333, 0.4455], ["Si", 0.6667, 0.6667, 0.4455], ["Si", 0.8333, 0.0, 0.4455], ["Si", 0.6667, 0.1667, 0.4455], ["Si", 0.8333, 0.5, 0.4455], ["Si", 0.0, 0.8333, 0.4455], ["Si", 0.0, 0.3333, 0.4455], ["C", 1.0, 0.5, 0.4315], ["C", 0.1667, 0.8333, 0.4315], ["C", 0.0, 0.0, 0.4315], ["C", 0.1667, 0.3333, 0.4315], ["C", 0.3333, 0.6667, 0.4315], ["C", 0.3333, 0.1667, 0.4315], ["C", 0.5, 0.5, 0.4315], ["C", 0.6667, 0.8333, 0.4315], ["C", 0.5, 1.0, 0.4315], ["C", 0.6667, 0.3333, 0.4315], ["C", 0.8333, 0.6667, 0.4315], ["C", 0.8333, 0.1667, 0.4315], ["Si", 1.0, 0.5, 0.389], ["Si", 0.1667, 0.8333, 0.389], ["Si", 0.0, 0.0, 0.389], ["Si", 0.1667, 0.3333, 0.389], ["Si", 0.3333, 0.6667, 0.389], ["Si", 0.3333, 0.1667, 0.389], ["Si", 0.5, 0.5, 0.389], ["Si", 0.6667, 0.8333, 0.389], ["Si", 0.5, 1.0, 0.389], ["Si", 0.6667, 0.3333, 0.389], ["Si", 0.8333, 0.6667, 0.389], ["Si", 0.8333, 0.1667, 0.389], ["C", 0.1667, 0.6667, 0.3748], ["C", 0.3333, 0.0, 0.3748], ["C", 0.1667, 0.1667, 0.3748], ["C", 0.3333, 0.5, 0.3748], ["C", 0.5, 0.8333, 0.3748], ["C", 0.5, 0.3333, 0.3748], ["C", 0.6667, 0.6667, 0.3748], ["C", 0.8333, 0.0, 0.3748], ["C", 0.6667, 0.1667, 0.3748], ["C", 0.8333, 0.5, 0.3748], ["C", 0.0, 0.8333, 0.3748], ["C", 0.0, 0.3333, 0.3748], ["H", 0.1667, 0.6667, 0.3508], ["H", 0.3333, 0.0, 0.3508], ["H", 0.1667, 0.1667, 0.3508], ["H", 0.3333, 0.5, 0.3508], ["H", 0.5, 0.8333, 0.3508], ["H", 0.5, 0.3333, 0.3508], ["H", 0.6667, 0.6667, 0.3508], ["H", 0.8333, 0.0, 0.3508], ["H", 0.6667, 0.1667, 0.3508], ["H", 0.8333, 0.5, 0.3508], ["H", 0.0, 0.8333, 0.3508], ["H", 0.0, 0.3333, 0.3508], ["Si", 0.0006, 0.4981, 0.0004], ["Si", 0.1627, 0.8328, 0.0002], ["Si", 0.995, 0.9948, 0.9971], ["Si", 0.1651, 0.3301, 0.9986], ["Si", 0.3319, 0.6688, 0.9989], ["Si", 0.3297, 0.1637, 0.9979], ["Si", 0.5012, 0.5022, 0.9988], ["Si", 0.6658, 0.8309, 0.9987], ["Si", 0.4979, 0.005, 0.9989], ["Si", 0.668, 0.3337, 0.0095], ["Si", 0.83, 0.6621, 0.9989], ["Si", 0.8327, 0.1639, 0.0006], ["C", 0.1653, 0.6659, 0.0139], ["C", 0.3306, 0.9998, 0.0137], ["C", 0.1643, 0.1645, 0.0126], ["C", 0.3321, 0.4997, 0.0126], ["C", 0.4987, 0.8354, 0.0127], ["C", 0.4988, 0.3329, 0.0133], ["C", 0.6652, 0.6647, 0.014], ["C", 0.8316, 0.9981, 0.0136], ["C", 0.6671, 0.1659, 0.0151], ["C", 0.8358, 0.4993, 0.015], ["C", 0.9961, 0.8308, 0.0136], ["C", 0.0002, 0.3318, 0.0138], ["Si", 0.1668, 0.6665, 0.0562], ["Si", 0.332, 0.9994, 0.0559], ["Si", 0.1655, 0.1654, 0.0554], ["Si", 0.3332, 0.5004, 0.0557], ["Si", 0.4992, 0.8334, 0.0555], ["Si", 0.4989, 0.3333, 0.057], ["Si", 0.6664, 0.6669, 0.056], ["Si", 0.8336, 0.9994, 0.0558], ["Si", 0.6668, 0.1656, 0.0576], ["Si", 0.8348, 0.5008, 0.0576], ["Si", 0.9989, 0.8335, 0.0557], ["Si", 0.0008, 0.3329, 0.0563], ["C", 0.1667, 0.5, 0.0705], ["C", 0.3333, 0.8333, 0.0705], ["C", 0.1667, 1.0, 0.0705], ["C", 0.3333, 0.3333, 0.0705], ["C", 0.5, 0.6667, 0.0705], ["C", 0.5, 0.1667, 0.0705], ["C", 0.6667, 0.5, 0.0705], ["C", 0.8333, 0.8333, 0.0705], ["C", 0.6667, 1.0, 0.0705], ["C", 0.8333, 0.3333, 0.0705], ["C", 0.0, 0.6667, 0.0705], ["C", 0.0, 0.1667, 0.0705], ["Si", 0.1667, 0.5, 0.113], ["Si", 0.3333, 0.8333, 0.113], ["Si", 0.1667, 1.0, 0.113], ["Si", 0.3333, 0.3333, 0.113], ["Si", 0.5, 0.6667, 0.113], ["Si", 0.5, 0.1667, 0.113], ["Si", 0.6667, 0.5, 0.113], ["Si", 0.8333, 0.8333, 0.113], ["Si", 0.6667, 1.0, 0.113], ["Si", 0.8333, 0.3333, 0.113], ["Si", 0.0, 0.6667, 0.113], ["Si", 0.0, 0.1667, 0.113], ["C", 0.1667, 0.6667, 0.1272], ["C", 0.3333, 0.0, 0.1272], ["C", 0.1667, 0.1667, 0.1272], ["C", 0.3333, 0.5, 0.1272], ["C", 0.5, 0.8333, 0.1272], ["C", 0.5, 0.3333, 0.1272], ["C", 0.6667, 0.6667, 0.1272], ["C", 0.8333, 0.0, 0.1272], ["C", 0.6667, 0.1667, 0.1272], ["C", 0.8333, 0.5, 0.1272], ["C", 0.0, 0.8333, 0.1272], ["C", 0.0, 0.3333, 0.1272], ["Si", 0.1667, 0.6667, 0.1695], ["Si", 0.3333, 0.0, 0.1695], ["Si", 0.1667, 0.1667, 0.1695], ["Si", 0.3333, 0.5, 0.1695], ["Si", 0.5, 0.8333, 0.1695], ["Si", 0.5, 0.3333, 0.1695], ["Si", 0.6667, 0.6667, 0.1695], ["Si", 0.8333, 0.0, 0.1695], ["Si", 0.6667, 0.1667, 0.1695], ["Si", 0.8333, 0.5, 0.1695], ["Si", 0.0, 0.8333, 0.1695], ["Si", 0.0, 0.3333, 0.1695], ["C", 1.0, 0.5, 0.1835], ["C", 0.1667, 0.8333, 0.1835], ["C", 0.0, 0.0, 0.1835], ["C", 0.1667, 0.3333, 0.1835], ["C", 0.3333, 0.6667, 0.1835], ["C", 0.3333, 0.1667, 0.1835], ["C", 0.5, 0.5, 0.1835], ["C", 0.6667, 0.8333, 0.1835], ["C", 0.5, 1.0, 0.1835], ["C", 0.6667, 0.3333, 0.1835], ["C", 0.8333, 0.6667, 0.1835], ["C", 0.8333, 0.1667, 0.1835], ["Si", 1.0, 0.5, 0.226], ["Si", 0.1667, 0.8333, 0.226], ["Si", 0.0, 0.0, 0.226], ["Si", 0.1667, 0.3333, 0.226], ["Si", 0.3333, 0.6667, 0.226], ["Si", 0.3333, 0.1667, 0.226], ["Si", 0.5, 0.5, 0.226], ["Si", 0.6667, 0.8333, 0.226], ["Si", 0.5, 1.0, 0.226], ["Si", 0.6667, 0.3333, 0.226], ["Si", 0.8333, 0.6667, 0.226], ["Si", 0.8333, 0.1667, 0.226], ["C", 0.1667, 0.6667, 0.2402], ["C", 0.3333, 0.0, 0.2402], ["C", 0.1667, 0.1667, 0.2402], ["C", 0.3333, 0.5, 0.2402], ["C", 0.5, 0.8333, 0.2402], ["C", 0.5, 0.3333, 0.2402], ["C", 0.6667, 0.6667, 0.2402], ["C", 0.8333, 0.0, 0.2402], ["C", 0.6667, 0.1667, 0.2402], ["C", 0.8333, 0.5, 0.2402], ["C", 0.0, 0.8333, 0.2402], ["C", 0.0, 0.3333, 0.2402], ["H", 0.1667, 0.6667, 0.2642], ["H", 0.3333, 0.0, 0.2642], ["H", 0.1667, 0.1667, 0.2642], ["H", 0.3333, 0.5, 0.2642], ["H", 0.5, 0.8333, 0.2642], ["H", 0.5, 0.3333, 0.2642], ["H", 0.6667, 0.6667, 0.2642], ["H", 0.8333, 0.0, 0.2642], ["H", 0.6667, 0.1667, 0.2642], ["H", 0.8333, 0.5, 0.2642], ["H", 0.0, 0.8333, 0.2642], ["H", 0.0, 0.3333, 0.2642], ["Zr", 0.1188, 0.186, 0.6813], ["O", 0.2457, 0.9626, 0.7366], ["Zr", 0.1255, 0.7605, 0.8302], ["O", 0.1228, 0.6075, 0.8019], ["O", 0.7699, 0.937, 0.8883], ["Sr", 0.5797, 0.1185, 0.8135], ["Sr", 0.2401, 0.6441, 0.756], ["O", 0.7976, 0.3055, 0.8474], ["O", 0.831, 0.6931, 0.6518], ["O", 0.7304, 0.123, 0.7596], ["Zr", 0.4785, 0.0013, 0.7383], ["Zr", 0.345, 0.9775, 0.8767], ["O", 0.6327, 0.9854, 0.7075], ["O", 0.8322, 0.1745, 0.9638], ["Sr", 0.7721, 0.7421, 0.9251], ["Sr", 0.8542, 0.5356, 0.6866], ["O", 0.0151, 0.5001, 0.6519], ["O", 0.4917, 0.6665, 0.9057], ["O", 0.513, 0.1604, 0.7017], ["O", 0.3094, 0.2846, 0.7037], ["O", 0.4997, 0.1695, 0.7649], ["Zr", 0.9553, 0.4195, 0.815], ["Sr", 0.5463, 0.7702, 0.8533], ["Zr", 0.6688, 0.3401, 0.7491], ["O", 0.0776, 0.3287, 0.7067], ["O", 0.5213, 0.9962, 0.6524], ["Sr", 0.9406, 0.9517, 0.8331], ["O", 0.8174, 0.3148, 0.9086], ["O", 0.3205, 0.4389, 0.8414], ["O", 0.1587, 0.3328, 0.9608], ["Zr", 0.474, 0.3885, 0.8662], ["O", 0.0974, 0.6205, 0.7073], ["Zr", 0.7805, 0.1153, 0.872], ["Sr", 0.5646, 0.2622, 0.9342], ["O", 0.6144, 0.5887, 0.8489], ["O", 0.3629, 0.578, 0.7093], ["O", 0.8205, 0.6299, 0.964], ["O", 0.5934, 0.4742, 0.7683], ["O", 0.6672, 0.8327, 0.6524], ["Zr", 0.8402, 0.85, 0.6833], ["O", 0.9395, 0.0519, 0.7051], ["O", 0.792, 0.4087, 0.7863], ["O", 0.3053, 0.3725, 0.8991], ["Zr", 0.4807, 0.3132, 0.6787], ["O", 0.3064, 0.1651, 0.652], ["O", 0.6633, 0.8207, 0.963], ["O", 0.3399, 0.6628, 0.6526], ["O", 0.535, 0.3281, 0.8298], ["O", 0.0934, 0.867, 0.7971], ["Zr", 0.4218, 0.4442, 0.7407], ["O", 0.6626, 0.7559, 0.7094], ["O", 0.1694, 0.8351, 0.6533], ["O", 0.0424, 0.3459, 0.7749], ["O", 0.8009, 0.3099, 0.7147], ["Zr", 0.2166, 0.3414, 0.801], ["O", 0.0027, 0.2254, 0.8952], ["Zr", 0.1503, 0.0389, 0.77], ["O", 0.8392, 0.1732, 0.6513], ["Zr", 0.8438, 0.4783, 0.879], ["O", 0.0026, 0.4941, 0.963], ["O", 0.9689, 0.7936, 0.7049], ["O", 0.5037, 0.4827, 0.6522], ["O", 0.5687, 0.043, 0.8812], ["O", 0.9683, 0.645, 0.9062], ["O", 0.1773, 0.1416, 0.8104], ["Zr", 0.9737, 0.3183, 0.9355], ["Zr", 0.5072, 0.7792, 0.687], ["O", 0.3004, 0.8351, 0.9087], ["O", 0.3477, 0.877, 0.8374], ["O", 0.6613, 0.3209, 0.6527], ["O", 0.9892, 0.9881, 0.9611], ["Zr", 0.6851, 0.1552, 0.6805], ["O", 0.1304, 0.8987, 0.8631], ["O", 0.7594, 0.7484, 0.8022], ["O", 0.3231, 0.6666, 0.9614], ["O", 0.7356, 0.0179, 0.8322], ["O", 0.0007, 0.0078, 0.6514], ["O", 0.4923, 0.4946, 0.9619], ["O", 0.0719, 0.5319, 0.8582], ["Zr", 0.696, 0.5457, 0.8116], ["O", 0.1582, 0.8242, 0.9637], ["O", 0.1657, 0.3457, 0.6507], ["O", 0.044, 0.2943, 0.8321], ["Sr", 0.1641, 0.1199, 0.9245], ["O", 0.3618, 0.8305, 0.707], ["Zr", 0.1553, 0.4043, 0.8715], ["Zr", 0.3597, 0.5228, 0.9334], ["Sr", 0.6904, 0.8545, 0.7648], ["O", 0.9645, 0.0426, 0.7637], ["O", 0.3658, 0.5267, 0.7749], ["Zr", 0.1335, 0.683, 0.9327], ["O", 0.4623, 0.8663, 0.7687], ["O", 0.3894, 0.176, 0.8892], ["O", 0.3403, 0.1776, 0.962], ["O", 0.2699, 0.2624, 0.7605], ["O", 0.5156, 0.0411, 0.9637], ["O", 0.6539, 0.4506, 0.8939], ["O", 0.8882, 0.5907, 0.8353], ["Sr", 0.5525, 0.9006, 0.9289], ["Zr", 0.9254, 0.1979, 0.7431], ["O", 0.6044, 0.4392, 0.7135], ["Zr", 0.1747, 0.8357, 0.6983], ["Zr", 0.1707, 0.5109, 0.6821], ["O", 0.1577, 0.5053, 0.9145]]}, "definitions": "The barrier for holes is the channel's valence edge less the insulator's, and that for electrons is the insulator's conduction edge less the channel's. By our own rule, the glass's valence edge passes over one filled level for every 20 anions, which in oxides usually puts it 0.2 to 0.7 eV under the highest, and with nitrogen can put it further. Its conduction edge passes over up to as many empty levels that are spread over fewer than ten atoms.", "run_times": ["r²SCAN and HSE06 on the channel's crystal (8 atoms): 8 s on 16 vCPUs (Intel Xeon).", "melt, quench and vibrations of the glass with PET-MAD, 6 runs (100 atoms): 2,258 to 2,387 s each on 4 vCPUs (AMD EPYC).", "r²SCAN relaxation of the glass in the DFT code, 6 runs (100 atoms): 114 to 453 s each on 16 vCPUs (AMD EPYC, Intel Xeon).", "levels of the glass in the DFT code, once with HSE06 and twice with dielectric-dependent PBE0, 6 runs (100 atoms): 224 to 895 s each on 16 vCPUs (AMD EPYC, Intel Xeon).", "melt and quench of the insulator on the channel with PET-MAD, 10 runs (272 atoms): 865 to 20,184 s each on 16 vCPUs (AMD EPYC, Intel Xeon).", "r²SCAN relaxation of the stack in the DFT code, 10 runs (368 atoms): 160 to 778 s each on 16 vCPUs (AMD EPYC, Intel Xeon)."]}